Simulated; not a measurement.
{"formula": "RbAgSe4", "space_group": "P2_12_12_1", "property": "point defect", "of": {"defect": "Rb vacancy"}, "method": {"name": "HSE06 supercell at one k-point, with the atoms held where r²SCAN+rVV10 left them after a search in PBEsol, and corrected for its size", "program": "VASP 6.6.1, with our DFT code for the band gap and the permittivities, and pydefect 0.10.1 for the correction"}, "notes": ["Charges from +3 to −1 were calculated, in a supercell of 48 atoms whose images lie 10.6 Å apart. There, at one mean-value k-point, away from Γ, VASP relaxed twelve defect structures with PBEsol, and then, with r²SCAN+rVV10, the best at each charge that the defect held. A relaxation stops, often at its first step in the second functional, once it is predicted to gain under 4 meV more in the first or 8 meV in the second, and that gain is counted. One that runs out of steps may have up to 50 meV left. The size correction (after Kumagai and Oba) uses a static permittivity of 8.6 to 9.8 by axis.", "The remaining notes are on the crystal's structure and ground state.", "r²SCAN+rVV10 puts Cu's and Ag's filled d levels too high, so such a compound's gap is typically 0.6 to 1.1 eV too narrow, and can close."], "caution": "Some of these results are doubtful; see the notes after them.", "structure": {"cell": {"a": 5.765, "b": 8.852, "c": 13.274}, "sites": [["Rb", "4a", 0.1654, 0.055, 0.3388], ["Ag", "4a", 0.0353, 0.1349, 0.0661], ["Se", "4a", 0.0873, 0.5799, 0.9227], ["Se", "4a", 0.1301, 0.6825, 0.6153], ["Se", "4a", 0.135, 0.3626, 0.8168], ["Se", "4a", 0.1917, 0.8617, 0.1034]], "relaxed_in": "r²SCAN+rVV10", "starting_structure": "a measured one from the Crystallography Open Database"}, "values": {"host_band_gap_eV": 1.95, "stable_charges": [0, -1], "transition_levels": [{"charges": "0/-1", "above_valence_band_eV": null, "below_conduction_band_eV": null}]}, "ground_state": {"method": "r²SCAN+rVV10", "program": "our DFT code", "energy_above_hull_meV_per_atom": 0, "magnetic_order": "none"}, "notes_on_the_results": {"notes": ["VASP then ran HSE06 on three of the defect's structures and on the perfect cell, with the atoms held. Those are the states that were stable in r²SCAN or might become so, and the hybrid hasn't tested any other charge. The valence-band top is the perfect cell's highest level, moved by r²SCAN's step from its k-point to the true top, and the gap of 1.9 eV is HSE06's by our DFT code.", "A carrier is widely spread in the hybrid. In so small a cell its exchange with itself and the size correction then make its level too deep, so that isn't settled. In our tests such acceptors came out 0.15 to 0.35 eV deeper than measured.", "As the Fermi level rises through the gap, the defect's charge goes from 0 to −1. (0/−1) isn't settled, and came out 0.26 eV above the valence-band top and 1.69 eV below the conduction-band bottom. No positive state was found to be stable in the gap (though the crossing (+1/0) lies only 0.02 eV inside the valence band).", "Counting from the valence-band top, the study from r²SCAN+rVV10's energies, in the same gap, has (0/−1) at 0.12 eV.", "At a charge of 0, with one unpaired electron and 42% of the atoms' spin on five Se, its 11 nearest Se (at first 3.46 to 3.95 Å away) move by up to 0.1 Å outwards and 0.2 Å inwards, and its 3 nearest Ag (at first 3.76 to 4.09 Å away) move about 0.05 Å inwards. At a charge of −1, its 11 nearest Se (at first 3.46 to 3.95 Å away) move about 0.05 Å inwards, and its 3 nearest Ag (at first 3.76 to 4.09 Å away) move about 0.05 Å inwards.", "At a charge of 0 a carrier has a wide orbital, which in so small a cell gains up to 0.10 eV too much by exchange with itself, so it may be bound that much less."], "on_the_method": {"known_error": "This sort of defect wasn't checked systematically, but donors' levels deeper than 0.1 eV were 0.3 eV from measured ones on average, and anion vacancies' 0.5 eV."}}, "run_times": {"this_property": ["Our DFT code, r²SCAN single point (24 atoms, 16 k-points): 30 s on 4 vCPUs (AMD EPYC).", "Our DFT code, r²SCAN single point (24 atoms, 60 k-points): 22 s on 16 vCPUs (AMD EPYC).", "Our DFT code, r²SCAN single point with band energies, 2 runs (24 atoms, 16 k-points): 21 s (bands at 21 k-points) and 38 s (bands at 43 k-points) on 16 vCPUs (AMD EPYC).", "Our DFT code, r²SCAN single point with band energies, 2 runs (24 atoms): 36 s (16 k-points, bands at 6 k-points) and 49 s (32 k-points, bands at 4 k-points) on 4 vCPUs (AMD EPYC).", "Our DFT code, HSE06 single point with band energies (24 atoms, 16 k-points, bands at 3 k-points): 4.8 min on 32 vCPUs (AMD EPYC).", "Our DFT code, r²SCAN DFPT Γ-point phonons, permittivity and Born charges with their ground state (24 atoms, 36 k-points, further k-points of its own for the field's response): 6.9 min on 16 vCPUs (AMD EPYC).", "pydefect, finite-size charge corrections, 13 runs: 2 to 3 s each on 4 vCPUs, summing to 27 s.", "Its runs, timed or not, include those on the perfect crystal, and the semilocal search for the defect's structures."]}}